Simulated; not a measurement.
{"formula": "Hg2CdTe2Se", "space_group": "Cmc2_1", "property": "electric field gradients and quadrupole couplings", "method": {"name": "r²SCAN+rVV10", "program": "dft", "known_error": "These runs use's own PAW data, which differ from the ground state's."}, "notes": ["The gradients are for atoms at rest. Vzz is the tensor's principal value of largest size. A coupling is the size of eQVzz/h, for the isotope's tabulated quadrupole moment Q (Stone, IAEA, INDC(NDS)-0833, 2021).", "Spin–orbit coupling is left out, which can move the gradients at and beside Hg and Te. In our tests it moved some heavy elements' by next to nothing, and Bi's in Bi₂Se₃ by over half.", "We haven't compared a gradient at Hg with measurement, so the known error doesn't cover it."], "caution": "Some of these results are doubtful; see the notes after them.", "values": {"sites": {"Hg": {"Vzz_1e21_V_per_m2": -1.96, "asymmetry": 0.7, "Vzz_axis": "towards a neighbouring Te", "isotope": "201Hg", "quadrupole_coupling_size_MHz": 18.3, "highest_NQR_line_MHz": 9.89}, "Cd": {"Vzz_1e21_V_per_m2": -2.54, "asymmetry": 0.86}, "Te": {"Vzz_1e21_V_per_m2": -8.27, "asymmetry": 0.16}, "Se": {"Vzz_1e21_V_per_m2": 4.13, "asymmetry": 0.91}}}, "structure": {"cell": {"a": 13.534, "b": 7.8, "c": 7.412}, "sites": [["Hg", "8b", 0.162, 0.1741, 0], ["Cd", "4a", 0, 0.3512, 0.4734], ["Te", "8b", 0.1625, 0.1696, 0.6183], ["Se", "4a", 0, 0.3384, 0.1166]], "relaxed_in": "r²SCAN+rVV10", "starting_structure": "a calculated one from the Alexandria database"}, "ground_state": {"method": "r²SCAN+rVV10", "program": "dft", "energy_above_hull_meV_per_atom": 36, "magnetic_order": "none"}, "notes_on_the_results": {"notes": ["At Cd, Te and Se, a coarser mesh of k-points may change the gradient by up to a quarter, or by 0.04 × 10²¹ V/m² where it is small.", "Where the asymmetry is near 1, Vzz's sign and axis say little.", "The remaining notes are on the crystal's structure and ground state.", "The ground state's bands, in r²SCAN+rVV10, touch or overlap only slightly, and that functional can close a real gap."]}, "run_times": {"this_property": ["r²SCAN+rVV10 single point with electric field gradients (12 atoms, 512 k-points): 2.2 min on 4 vCPUs (Intel Xeon).", "r²SCAN+rVV10 single point with electric field gradients on a coarser k-mesh as a check (12 atoms, 240 k-points): 98 s on 4 vCPUs (Intel Xeon).", "Together these used 15 vCPU-minutes."]}}